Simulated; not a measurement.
{"formula": "RbIn3Cr2O8(OH)6", "space_group": "R-3m", "property": "Seebeck coefficient against doping and temperature", "of": {"carriers": "holes"}, "method": {"name": "Boltzmann equation at a constant relaxation time, on r²SCAN's bands with spin–orbit coupling", "program": "The DFT code and BoltzTraP2 26.3.1", "known_error": "In our only tests with gaps over 1 eV in r²SCAN, on three oxides and TiCoSb, whose gaps reach 2.2 eV, it fell short of all 14 measured coefficients, typically by a third."}, "notes": ["BoltzTraP2 interpolated the bands from 32 k-points that symmetry leaves distinct, and misses further points near the edges by about 2 meV.", "Each mass is that of one parabolic band with as many holes and the same conductivity or Seebeck coefficient.", "While one sign of carrier conducts, the coefficient depends on how the relaxation time changes with energy, and not on its length. The second set of values has scattering in proportion to the density of states, which in doped crystals missed measurements by more, nearly always falling short, and sometimes had the wrong sign.", "The highest power factor is sought among the dopings of 10¹⁷ to 10²¹ per cm³ that give the coefficient the carriers' own sign, and leave the Fermi level within 0.5 eV of the gap.", "Doping only moves the Fermi level in the static crystal's bands, which is crude at 10²¹ per cm³. Phonon drag and polarons are left out, and whether the crystal can be so doped or so heated isn't calculated.", "The remaining notes are on the crystal's structure and ground state.", "In a chromate or an alkali metal's vanadate, the gap in r²SCAN can be too wide, as four were by 15 to 23% in our tests."], "caution": "Some of these results are doubtful; see the notes after them.", "structure": {"cell": {"a": 7.836, "c": 18.055}, "sites": [["Rb", "3a", 0, 0, 0], ["In", "9d", 0.5, 0, 0.5], ["Cr", "6c", 0, 0, 0.3142], ["O", "6c", 0, 0, 0.4041], ["O", "18h", 0.1137, 0.8863, 0.7181], ["O", "18h", 0.128, 0.872, 0.1349], ["H", "18h", 0.1385, 0.8615, 0.5512]], "relaxed_in": "r²SCAN", "starting_structure": "a calculated one from the Materials Cloud three-dimensional crystals database, as copied in the data set Massive Atomic Diversity"}, "values": {"net_doping_per_cm3": [1e+18, 1e+19, 1e+20, 1e+21], "seebeck_coefficient_microvolt_per_K": {"300 K": [579, 381, 186, 25], "600 K": [652, 454, 258, 86], "900 K": [717, 519, 323, 142]}, "seebeck_coefficient_with_scattering_by_density_of_states_microvolt_per_K": {"300 K": [540, 343, 158, -33], "600 K": [613, 415, 218, 23], "900 K": [668, 469, 271, 76]}, "seebeck_coefficient_by_axis_microvolt_per_K": {"a": {"300 K": [580, 382, 187, 21], "600 K": [650, 452, 256, 81], "900 K": [713, 515, 318, 135]}, "c": {"300 K": [531, 334, 147, 222], "600 K": [755, 558, 376, 244], "900 K": [844, 646, 450, 262]}}, "conductivity_over_relaxation_time_1e18_per_ohm_m_s": {"300 K": [0.023, 0.23, 2.3, 13], "600 K": [0.016, 0.16, 1.5, 9.3], "900 K": [0.0092, 0.092, 0.88, 6.4]}, "conductivity_over_relaxation_time_by_axis_1e18_per_ohm_m_s": {"a": {"300 K": [0.035, 0.35, 3.4, 19], "600 K": [0.024, 0.24, 2.3, 14], "900 K": [0.013, 0.13, 1.3, 9.1]}, "c": {"300 K": [0.0011, 0.011, 0.089, 0.73], "600 K": [0.00089, 0.0089, 0.087, 0.98], "900 K": [0.0009, 0.009, 0.09, 0.92]}}, "fermi_level_below_the_valence_band_top_eV": {"300 K": [-0.11, -0.05, 0.02, 0.16], "600 K": [-0.29, -0.17, -0.04, 0.11], "900 K": [-0.5, -0.32, -0.14, 0.05]}, "conductivity_mass_in_electron_masses": {"300 K": [1.2, 1.2, 1.2, 2.2], "600 K": [1.7, 1.7, 1.8, 3.0], "900 K": [3.1, 3.1, 3.2, 4.4]}, "seebeck_mass_in_electron_masses": {"300 K": [1.9, 1.9, 1.8, 0.83], "600 K": [1.7, 1.7, 1.7, 1.5], "900 K": [1.9, 1.9, 1.9, 1.9]}, "highest_power_factor_over_relaxation_time_1e10_W_per_m_K2_s": {"300 K": 8.0, "600 K": 12, "900 K": 14}, "doping_at_that_power_factor_per_cm3": {"300 K": 1e+20, "600 K": 2e+20, "900 K": 5e+20}, "seebeck_coefficient_at_that_power_factor_microvolt_per_K": {"300 K": 170, "600 K": 185, "900 K": 189}, "gap_of_these_bands_eV": 2.96}, "ground_state": {"method": "r²SCAN", "program": "dft", "energy_above_hull_meV_per_atom": 1, "magnetic_order": "none"}, "notes_on_the_results": {"notes": ["The bands have a gap of 2.96 eV, against a gap of 2.97 eV without spin–orbit coupling.", "Within 0.3 eV of their top, the valence bands have maxima at Γ (one valley) and at a point near k = (0.15, 0, 1.45) (one valley, 0.21 eV lower). Here k is in the reciprocal axes of the conventional cell. Valleys with a barrier of under 15 meV between them count as one.", "The values without an axis are for grains of all orientations side by side. It can conduct under 5% as well along c as it does at best, so the coefficient there is of little use."]}, "run_times": {"this_property": ["r²SCAN+SOC single point with band energies, 2 runs (26 atoms, 3×3×3 k-mesh): 14 s (bands at 19 k-points) and 25 s (bands at 41 k-points) on 16 vCPUs (AMD EPYC).", "BoltzTraP2, band interpolation and Boltzmann transport (26 atoms, 18 bands, 32 irreducible k-points): 5 s on 4 vCPUs (AMD EPYC).", "BoltzTraP2, band interpolation and search for valleys (26 atoms, 18 bands, 32 irreducible k-points): 2 s on 4 vCPUs (AMD EPYC).", "Together these used 11 vCPU-minutes."]}}